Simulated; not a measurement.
{"formula": "LaY5Au6", "space_group": "Cmmm", "property": "orbital make-up of the electronic states", "method": {"name": "r²SCAN, with Löwdin's projections of the states", "program": "our DFT code", "known_error": "In our tests on 61 crystals, our DFT code and VASP agreed within 0.05 eV on a centre and 1 point on a share nine times in ten, but another choice of orbitals often changes a share by 10 to 60% of itself, and typically moves a centre by 0.1 eV, or by 0.3 for an early metal's d and 0.7 for a metal's p."}, "notes": ["Our DFT code projects the states on free atoms' orbitals, made orthogonal by Löwdin's method, and our own script averages over energy, so counts and shares are approximate.", "A shell's centre is the mean energy of the middle 80% of its filled states, over all its element's atoms, and its marks are the means around their 10% and 90% points. Its count includes its share of the bonds, so a formally empty shell has one too.", "Energies are from the Fermi level, and states are counted down to −12 eV, or −17 for La 5d and Y 4d. A shell may have gaps between its marks, so its centre is a mean and needn't be a level. Weight in a distant band can pull a mark far out, and the centre too.", "Densities of states are of both spins, and are converged to about 5%, except beside narrow peaks and in dips. Those at the Fermi level are averaged over about 0.1 eV, so beside a steep edge they take in its tail.", "The rest of the states lies in shells that aren't named, such as most elements' outer s, or in no orbital, as between the atoms. Most metals' empty p shells aren't projected on, so their neighbours' counts and shares take in part of that weight.", "The d shells of La and Y are wide enough to take in part of the neighbours' states, so their weight in the filled states and at the Fermi level can be too high.", "The f shell of La is empty in the free atom, so its count is mixed in from other states, and its weight in the filled states and at the Fermi level depends much on the projection.", "These states are calculated without spin–orbit coupling, which would split Au 5d."], "values": {"filled_shells": {"La 5d": {"electrons_per_atom": 2.4, "centre_eV": -2.47, "lower_mark_eV": -5.6, "upper_mark_eV": -0.3}, "La 4f": {"electrons_per_atom": 0.2, "centre_eV": -2.19, "lower_mark_eV": -5.2, "upper_mark_eV": -0.2}, "Y 4d": {"electrons_per_atom": 2.1, "centre_eV": -2.6, "lower_mark_eV": -5.6, "upper_mark_eV": -0.3}, "Au 5d": {"electrons_per_atom": 9.6, "centre_eV": -5.01, "lower_mark_eV": -5.6, "upper_mark_eV": -4.1}}, "states_at_the_fermi_level_per_eV_per_atom": 0.6, "mean_states_per_eV_per_atom_in_ranges_from_the_fermi_level": {"−1.5 to 0 eV": 0.57, "−0.3 to 0 eV": 0.59, "0 to 0.3 eV": 0.57, "0 to 1.5 eV": 0.9}, "shares_at_the_fermi_level_percent": {"Y 4d": 49, "La 5d": 12, "Au 5d": 7, "La 4f": 2, "the rest": 30}, "states_at_the_fermi_level_per_eV_per_atom_of_its_element": {"La 5d": 0.89, "La 4f": 0.12, "Y 4d": 0.71, "Au 5d": 0.084}}, "structure": {"cell": {"a": 5.103, "b": 15.405, "c": 7.234}, "sites": [["La", "2a", 0, 0, 0], ["Y", "2d", 0, 0, 0.5], ["Y", "4i", 0, 0.3322, 0], ["Y", "4j", 0, 0.3343, 0.5], ["Au", "4l", 0, 0.5, 0.2674], ["Au", "8n", 0, 0.173, 0.2551]], "relaxed_in": "r²SCAN", "starting_structure": "a calculated one from the Alexandria database"}, "ground_state": {"method": "r²SCAN", "program": "our DFT code", "energy_above_hull_meV_per_atom": 55, "magnetic_order": "none"}, "notes_on_the_results": {"notes": ["Within 1.5 eV of the Fermi level the density of states, per eV and atom and averaged over about 0.1 eV, is highest (1.50) at the upper end of that range. Within 1.5 eV of the Fermi level it is lowest (0.32) at the lower end of that range."]}, "run_times": {"this_property": ["Our DFT code, r²SCAN single point with density of states (12 atoms, 320 k-points, 1,764-point k-mesh for the density of states): 58 s on 16 vCPUs (AMD EPYC)."]}}